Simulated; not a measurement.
{"formula": "BaPtUO6", "space_group": "P-31c", "property": "band gap", "method": {"name": "HSE06, without phonons or spin–orbit coupling, but for the values that name the coupling", "program": "dft", "known_error": "In our three tests on gaps that end in an empty f level, HSE06 without spin–orbit coupling lay 0 to 1.1 eV above the measured optical gap."}, "notes": ["If this gap lies between the filled and the empty d levels of Pt, excitations within that shell can absorb light far below it.", "The change that spin–orbit coupling makes to the gap is from HSE06 made self-consistent with it."], "structure": {"cell": {"a": 5.378, "c": 11.884}, "sites": [["Ba", "2b", 0, 0, 0], ["Pt", "2c", "1/3", "2/3", 0.25], ["U", "2d", "2/3", "1/3", 0.25], ["O", "12i", 0.01, 0.3695, 0.1539]], "relaxed_in": "r²SCAN", "starting_structure": "a calculated one from the Alexandria database"}, "values": {"band_gap_eV": 3.03, "gap_type": "direct", "valence_top_at": "Γ", "conduction_bottom_at": "Γ", "least_direct_gap_eV": 3.03, "band_gap_with_spin_orbit_eV": 2.81, "least_direct_gap_with_spin_orbit_eV": 2.81}, "ground_state": {"method": "r²SCAN", "program": "dft", "energy_above_hull_meV_per_atom": 76, "band_gap_eV": 1.38, "band_gap_with_spin_orbit_eV": 1.24, "magnetic_order": "none"}, "run_times": {"this_property": ["HSE06 single point with band energies (18 atoms, 75 k-points, bands at 3 k-points): 2.1 min on 16 vCPUs (Intel Xeon).", "HSE06 single point (18 atoms, 12 k-points): 23 s on 16 vCPUs (Intel Xeon).", "HSE06+SOC single point (18 atoms, 12 k-points): 78 s on 16 vCPUs (AMD EPYC).", "Together these used 61 vCPU-minutes."]}}